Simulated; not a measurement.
{"formula": "SrLaAg10", "space_group": "Pmmm", "property": "relaxed structure and formation energy", "method": {"name": "r²SCAN", "program": "dft", "known_error": "On alloys and other crystals with few anions or none in our tests, it missed measured formation enthalpies by 0.05 eV per atom and volumes by 1.5% on average. Its competing phases and elements may have used any of our builds. Put on one zero, their energies agreed within 0.13 meV per atom in nine of ten, but about one magnetic run in fifty ended in another state."}, "notes": ["A learned potential took the relaxation's first steps, and DFT finished it. No distortion of lower symmetry was looked for, except any that an order of spins or orbitals brings, so the crystal may be unstable against one.", "The hull is built from a list of measured and predicted phases of these elements, in the same method. Most of those were relaxed by a learned potential and then loosely by DFT, which in a few left the potential's cell as it was.", "In our tests the cohesive energies of 22 transition metals missed by 0.4 eV per atom on average, and a compound carries its elements' errors in proportion.", "The states at the Fermi level are averaged over about 0.1 eV.", "A label such as Ag1 counts that element's sites, in the structure's order.", "The formation energy is relative to fcc Sr (ferromagnetic in r²SCAN, unlike the real metal; the moments lower that metal by about 8 meV per Sr atom), double hcp La and fcc Ag.", "Our list of phases has no other structure of this formula, so none was compared."], "structure": {"cell": {"a": 4.628, "b": 5.669, "c": 9.796}, "sites": [["Sr", "1a", 0, 0, 0], ["La", "1g", 0, 0.5, 0.5], ["Ag", "1d", 0.5, 0, 0.5], ["Ag", "1f", 0.5, 0.5, 0], ["Ag", "2q", 0, 0, 0.3352], ["Ag", "2r", 0, 0.5, 0.1684], ["Ag", "4v", 0.5, 0.2528, 0.2535]], "relaxed_in": "r²SCAN", "before_relaxation": {"source": "a calculated one from the Alexandria database", "space_group": "Pmmm", "cell": {"a": 4.725, "b": 5.688, "c": 9.864}, "sites": [["Sr", "1a", 0, 0, 0], ["La", "1g", 0, 0.5, 0.5], ["Ag", "1d", 0.5, 0, 0.5], ["Ag", "1f", 0.5, 0.5, 0], ["Ag", "2q", 0, 0, 0.3366], ["Ag", "2r", 0, 0.5, 0.1692], ["Ag", "4v", 0.5, 0.2523, 0.2534]]}}, "values": {"formation_energy_eV_per_atom": -0.168, "energy_above_hull_meV_per_atom": 20, "cohesive_energy_eV_per_atom": 3.04, "band_gap_eV": 0.0, "states_at_fermi_level_per_eV_per_atom": 0.49, "unenhanced_sommerfeld_coefficient_mJ_per_K2_per_mol_of_atoms": 1.15, "density_g_per_cm3": 8.43, "volume_Å3_per_atom": 21.42, "magnetic_order": "none", "dimensions_of_bonding": 3, "is_polar": false, "nearest_neighbours_Å": {"Ag–Ag": 2.8, "La–Ag": 3.25, "Sr–Ag": 3.28}, "neighbours": {"Sr": "18 Ag (6 at 3.28, 4 at 3.66 and 8 at 3.68 Å)", "La": "18 Ag at 3.25 to 3.66 Å", "Ag1": "8 Ag (4 at 2.81 and 4 at 2.82 Å) and 4 La at 3.66 Å [icosahedron]", "Ag2": "8 Ag (4 at 2.84 and 4 at 2.85 Å) and 4 Sr at 3.66 Å [icosahedron]", "Ag3": "9 Ag (6 at 2.82 to 2.84 and 3 at 3.23 to 3.27 Å), 2 La at 3.26 Å and 1 Sr at 3.28 Å", "Ag4": "9 Ag (6 at 2.83 to 2.84 and 3 at 3.27 to 3.30 Å), 1 La at 3.25 Å and 2 Sr at 3.28 Å", "Ag5": "8 Ag at 2.80 to 2.87 Å, 2 La at 3.63 Å and 2 Sr at 3.68 Å [icosahedron]"}, "lowest_mixture_of_other_formulas": [{"formula": "SrAg5", "space_group": "P6/mmm", "share_of_atoms": 0.5, "formation_energy_eV_per_atom": -0.181, "structure_is_from": "the Materials Project"}, {"formula": "La14Ag51", "space_group": "P-6", "share_of_atoms": 0.387, "formation_energy_eV_per_atom": -0.253, "structure_is_from": "the Materials Project"}, {"formula": "Ag", "share_of_atoms": 0.113}], "energy_above_that_mixture_meV_per_atom": 20}, "notes_on_the_results": {"notes": ["No lower state came from starting with parallel spins."]}, "run_times": {"relaxation_and_ground_state": ["The learned potential PET-MAD, first guess at the structure, which DFT may not use (12 atoms): 9 s on 4 vCPUs (Intel Xeon).", "r²SCAN single point, 5 runs (12 atoms): from 21 s (40 k-points, spin-polarised) to 50 s (126 k-points, spin-polarised, light settings) on 4 vCPUs (Intel Xeon), summing to 3.0 min.", "r²SCAN relaxation, 2 runs (12 atoms, 5 steps): 14 s (150 k-points) and 18 s (336 k-points) on 16 vCPUs.", "r²SCAN single point with band energies (12 atoms, 180 k-points, bands at 177 k-points): 21 s on 16 vCPUs (AMD EPYC).", "Together these used 27 vCPU-minutes."]}}